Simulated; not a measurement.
{"series": "Loss of NMe2 from Mo(NMe2)Z5 as a radical, in the gas", "what_changes": "the ligand Z, which stays", "about": "These values are gathered from the members' own records, and the series may have further members that aren't given here. A pair of members is compared in the methods that have both. The methods disagree on it if two put it in opposite orders, each by more than any stated margin, and it's otherwise too close to tell if one is within that margin. Signs are counted likewise. A percentage is null where the mean size is within the margin. Agreement between methods doesn't show that they're right.", "quantities": [{"quantity": "the reaction's enthalpy at 298 K, in kJ/mol", "methods_and_checks": ["Single points, in Gaussian bases, on PBE0-D3(BJ) structures, with shared vibrational and spin–orbit terms. CCSD(T) is in a triple-zeta basis, with MP2's correction to quadruple zeta. A member may never have been made. The check that follows covers only the members that are marked as within it. On 30 measured transition metals' bond enthalpies (nearly all to F, Cl or methyl, and none of them to Zr or Hf), ωB97M-V is off by a mean of 18 kJ/mol (4.8%), and passes the marks that were set beforehand."], "members": [{"member": "MoF5(NMe2) (Z = F)", "note": "ωB97M-V's reaction energy is 41 kJ/mol below CCSD(T)'s 234 (both electronic), so the main value is unsure.", "ωB97M-V": 179.8, "PBE0-D3(BJ)": 191.3, "r²SCAN-D4": 222.6, "ωB97M(2)": 216.0, "CCSD(T)": 220.9}, {"member": "MoCl5(NMe2) (Z = Cl)", "note": "ωB97M-V's reaction energy is 53 kJ/mol below CCSD(T)'s 175 (both electronic), so the main value is unsure. In ωB97M-V, MoCl5(NMe2) is a mixture of spins (⟨S²⟩ is 0.22, against 0.00 for a pure singlet), and its energy isn't corrected for that. The DFT code warned of MoCl5(NMe2) in r²SCAN-D4 (changed spin), so that method's value is less sure.", "ωB97M-V": 110.4, "PBE0-D3(BJ)": 130.5, "r²SCAN-D4": 150.9, "ωB97M(2)": 153.0, "CCSD(T)": 163.3}, {"member": "Mo(NMe2)6 (Z = NMe2, dimethylamido)", "ωB97M-V": 141.8, "PBE0-D3(BJ)": 156.1, "r²SCAN-D4": 185.1, "ωB97M(2)": 208.8}], "agreement": {"margin": 4.0, "all methods": {"on_each_member's_sign": {"agree": 3, "disagree": 0}, "on_each_pair's_order": {"agree": 3, "disagree": 0}}, "PBE0-D3(BJ) against ωB97M-V": {"on_each_member's_sign": {"agree": 3, "disagree": 0}, "on_each_pair's_order": {"agree": 3, "disagree": 0}, "mean_difference": 15.3, "mean_absolute_difference_as_percent_of_the_mean_size": 10.6, "mean_absolute_difference_in_changes_between_members_as_percent_of_their_mean_size": 12.4}, "r²SCAN-D4 against ωB97M-V": {"on_each_member's_sign": {"agree": 3, "disagree": 0}, "on_each_pair's_order": {"agree": 3, "disagree": 0}, "mean_difference": 42.2, "mean_absolute_difference_as_percent_of_the_mean_size": 29.3, "mean_absolute_difference_in_changes_between_members_as_percent_of_their_mean_size": 4.0}, "ωB97M(2) against ωB97M-V": {"on_each_member's_sign": {"agree": 3, "disagree": 0}, "on_each_pair's_order": {"agree": 3, "disagree": 0}, "mean_difference": 48.6, "mean_absolute_difference_as_percent_of_the_mean_size": 33.7, "mean_absolute_difference_in_changes_between_members_as_percent_of_their_mean_size": 44.4}, "CCSD(T) against ωB97M-V": {"on_each_member's_sign": {"agree": 2, "disagree": 0}, "on_each_pair's_order": {"agree": 1, "disagree": 0}, "mean_difference": 47.0, "mean_absolute_difference_as_percent_of_the_mean_size": 32.4, "mean_absolute_difference_in_changes_between_members_as_percent_of_their_mean_size": 17.0}}}, {"quantity": "the length of the bond that breaks, in Å", "methods_and_checks": ["Relaxed in PBE0-D3(BJ), in the DFT code. On 33 measured gas-phase bond lengths, PBE0-D3(BJ) is off by a mean of 0.009 Å (0.5%), and passes the marks that were set beforehand."], "members": [{"member": "MoF5(NMe2) (Z = F)", "PBE0-D3(BJ)": 1.912}, {"member": "MoCl5(NMe2) (Z = Cl)", "PBE0-D3(BJ)": 1.948}, {"member": "Mo(NMe2)6 (Z = NMe2, dimethylamido)", "PBE0-D3(BJ)": 2.021}]}]}